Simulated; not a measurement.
{"formula": "FeCo2Ir9", "space_group": "P4/mmm", "property": "orbital make-up of the electronic states", "method": {"name": "r²SCAN, with Löwdin's projections of the states", "program": "our DFT code", "known_error": "In our tests on 61 crystals, our DFT code and VASP agreed within 0.05 eV on a centre and 1 point on a share nine times in ten, but another choice of orbitals often changes a share by 10 to 60% of itself, and typically moves a centre by 0.1 eV, or by 0.3 for an early metal's d and 0.7 for a metal's p."}, "notes": ["Our DFT code projects the states on free atoms' orbitals, made orthogonal by Löwdin's method, and our own script averages over energy, so counts and shares are approximate.", "A shell's centre is the mean energy of the middle 80% of its filled states, over all its element's atoms, and its marks are the means around their 10% and 90% points. Its count includes its share of the bonds, so a formally empty shell has one too.", "Energies are from the Fermi level, and states are counted down to −12 eV. A shell may have gaps between its marks, so its centre is a mean and needn't be a level. Weight in a distant band can pull a mark far out, and the centre too.", "Densities of states are of both spins, and are converged to about 5%, except beside narrow peaks and in dips. Those at the Fermi level are averaged over about 0.1 eV, so beside a steep edge they take in its tail.", "The rest of the states lies in shells that aren't named, such as most elements' outer s, or in no orbital, as between the atoms. Most metals' empty p shells aren't projected on, so their neighbours' counts and shares take in part of that weight.", "These states are calculated without spin–orbit coupling, which would split Ir 5d.", "The remaining notes are on the crystal's structure and ground state.", "r²SCAN puts the magnetic metals Cr, Fe and Co too low in energy beside many of their compounds, so one that has been made can seem unstable, most of all where that element is among its competing phases.", "r²SCAN can give a metal moments that are too large, or that the real one lacks, and can choose the wrong order."], "values": {"filled_shells": {"Fe 3d": {"electrons_per_atom": 6.5, "centre_eV": -3.67, "lower_mark_eV": -6.0, "upper_mark_eV": -1.1}, "Co 3d": {"electrons_per_atom": 7.6, "centre_eV": -2.95, "lower_mark_eV": -5.4, "upper_mark_eV": -0.8}, "Ir 5d": {"electrons_per_atom": 7.9, "centre_eV": -3.61, "lower_mark_eV": -6.4, "upper_mark_eV": -0.7}}, "states_at_the_fermi_level_per_eV_per_atom": 0.83, "mean_states_per_eV_per_atom_in_ranges_from_the_fermi_level": {"−1.5 to 0 eV": 1.15, "−0.3 to 0 eV": 0.98, "0 to 0.3 eV": 0.84, "0 to 1.5 eV": 0.99}, "shares_at_the_fermi_level_percent": {"Ir 5d": 72, "Co 3d": 15, "Fe 3d": 5, "the rest": 8}, "states_at_the_fermi_level_per_eV_per_atom_of_its_element": {"Fe 3d": 0.46, "Co 3d": 0.74, "Ir 5d": 0.8}}, "structure": {"cell": {"a": 3.8, "c": 11.329}, "sites": [["Fe", "1a", 0, 0, 0], ["Co", "2g", 0, 0, 0.333], ["Ir", "1c", 0.5, 0.5, 0], ["Ir", "2e", 0, 0.5, 0.5], ["Ir", "2h", 0.5, 0.5, 0.334], ["Ir", "4i", 0, 0.5, 0.1678]], "relaxed_in": "r²SCAN", "starting_structure": "a calculated one from the Alexandria database"}, "ground_state": {"method": "r²SCAN", "program": "our DFT code", "energy_above_hull_meV_per_atom": 46, "magnetic_order": "antiferromagnetic"}, "notes_on_the_results": {"notes": ["Within 1.5 eV of the Fermi level the density of states, per eV and atom and averaged over about 0.1 eV, is highest (1.34) at −1.20 eV. Within 1.5 eV of the Fermi level it is lowest (0.83) at +0.10 eV."]}, "run_times": {"this_property": ["Our DFT code, r²SCAN single point with density of states (24 atoms, 196 k-points, 864-point k-mesh for the density of states, spin-polarised): 89 s on 16 vCPUs (AMD EPYC)."]}}